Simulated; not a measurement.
{"formula": "Y2MnPt3Ge4", "space_group": "P-4m2", "property": "magnetic moments under pressure", "method": {"name": "r²SCAN, from cells of slightly less and more volume with the shape and atoms relaxed, at 0 K", "program": "dft", "known_error": "In our tests of r²SCAN on three strongly magnetic metals, the net moment's fall with pressure was within 12% of the measured one in two of them, but three times too small in YFe₂, and in 29 crystals whose d ln m/d ln V was 1 or more, another meta-GGA found no magnetic order in half, and typically differed by a factor of two in the rest."}, "notes": ["The values leave out spin–orbit coupling.", "The remaining notes are on the crystal's structure and ground state.", "r²SCAN can give a metal moments that are too large, or that the real one lacks, and can choose the wrong order."], "caution": "The crystal's structure or ground state is in some doubt; see the notes after the results.", "values": {"log_moment_slope_with_log_volume": 0.62, "hydrostatic_bulk_modulus_GPa": 128}, "structure": {"cell": {"a": 4.077, "c": 10.997}, "sites": [["Y", "2g", 0, 0.5, 0.2432], ["Mn", "1a", 0, 0, 0], ["Pt", "1b", 0.5, 0.5, 0], ["Pt", "2g", 0, 0.5, 0.6368], ["Ge", "1c", 0.5, 0.5, 0.5], ["Ge", "1d", 0, 0, 0.5], ["Ge", "2g", 0, 0.5, 0.8589]], "relaxed_in": "r²SCAN", "starting_structure": "a calculated one from the Alexandria database"}, "ground_state": {"method": "r²SCAN", "program": "dft", "energy_above_hull_meV_per_atom": 8, "magnetic_order": "antiferromagnetic"}, "notes_on_the_results": {"notes": ["With 2% less and more volume (steps of 0.02 in ln V), and the shape and atoms relaxed, in the same magnetic order, the pressure changes by +2.67 and −2.44 GPa, which is a bulk modulus of 128 GPa. Each 1% of volume changes a by 0.45% and c by 0.10%.", "The integral of the spin density's size, which is 0.45 μB per atom, changes by −1.29% when squeezed and by +1.20% when stretched, so d ln m/d ln V is 0.62.", "The remaining notes are on the crystal's structure and ground state.", "In its magnetic order, a distortion shifts atoms by up to 0.01 Å, which is averaged out in the structure that is given."]}, "run_times": {"this_property": ["r²SCAN relaxation in a fixed cell, 6 runs (20 atoms, 280 k-points, spin-polarised): from 74 s (3 steps) to 2.6 min (4 steps) on 16 vCPUs, summing to 11 min."]}}